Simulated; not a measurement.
{"formula": "TlGaUBr6", "space_group": "P-31c", "property": "refractive index and optical absorption", "method": {"name": "r²SCAN+U by independent particles, moved to HSE06's gap, without excitons, local fields, phonons or spin–orbit coupling", "program": "dft", "known_error": "We have no test on magnets, and in our tests on 54 other crystals with direct gaps over 1.2 eV, it missed the refractive index measured below the gap by 3% on average."}, "notes": ["In a magnet one shift for all transitions is crude, and those within an ion's own shell, which colour many such crystals, are missing. With Tl and uranium, spin–orbit coupling could lower the edge by anything from almost nothing to about 1.2 eV, and no value from this spectrum is corrected for that. If p, d or f levels of Tl and uranium form a band edge, spin–orbit coupling mixes them, which can brighten a weak or forbidden transition, though not one that parity forbids, and can shrink the spread between polarisations. r²SCAN+U misplaces the f levels of uranium, so the transitions from or to them are unreliable.", "Spin–orbit coupling, which is left out, splits a partly filled f shell, and may change the gap and this spectrum markedly.", "The onsets share the error of HSE06's gap. We have no test on such magnets, and in our tests on four magnetic dioxides of actinides HSE06 missed the measured gap by 0.3 eV on average.", "The remaining notes are on the crystal's structure and ground state.", "The ground state's moments on uranium are the spins alone, without the orbital moments that spin–orbit coupling brings. The real moments on uranium, and their order, may be quite different, or they may vanish.", "In our tests on UO₂, CeO₂ and CeF₃, the gap in r²SCAN+U was about 1 to 3 eV too narrow (against the measured gaps in Chen and Kaltsoyannis, J. Phys. Chem. C 126, 11426, 2022; Lukens et al., Chemical Science, 2023; and Itoh et al., Journal of Luminescence, 2009).", "With spin–orbit coupling a gap in r²SCAN+U is usually too narrow, so it needn't be nearer the real one than the gap without.", "r²SCAN+U can choose the wrong magnetic order, or give one to a crystal that really has none."], "caution": "The crystal's structure or ground state is in some doubt; see the notes after the results.", "structure": {"cell": {"a": 7.717, "c": 13.565}, "sites": [["Tl", "2b", 0, 0, 0], ["Ga", "2c", "1/3", "2/3", 0.25], ["U", "2d", "2/3", "1/3", 0.25], ["Br", "12i", 0.0291, 0.3795, 0.6311]], "relaxed_in": "r²SCAN+U (U = 1 eV on uranium)", "starting_structure": "a calculated one from the Alexandria database"}, "values": {"refractive_index_at_long_wavelengths": 1.93, "electronic_permittivity": 3.72, "refractive_index_at_589_nm": 2.01, "refractive_index_at_589_nm_by_polarisation": {"across c": 2.03, "along c": 1.95}, "birefringence_at_long_wavelengths": 0.061, "birefringence_at_589_nm": 0.082, "abbe_number": null, "onset_of_direct_absorption_at_1_per_μm_eV": 2.6, "onset_above_band_gap_eV": 0.41, "onset_of_direct_absorption_at_10_per_μm_eV": 4.58, "direct_absorption_at_589_nm_per_μm": 0, "efficiency_of_an_ideal_solar_cell_0.5_μm_thick_by_direct_absorption_percent": 8.0}, "ground_state": {"method": "r²SCAN+U", "program": "dft", "energy_above_hull_meV_per_atom": 107, "magnetic_order": "ferromagnetic", "kind_of_order_is_decided_in_this_method": false}, "notes_on_the_results": {"notes": ["Every transition is moved up by 1.07 eV, which makes the least direct gap 2.27 eV, as in HSE06. The band gap in HSE06 is 2.20 eV, and without phonons nothing is absorbed between the two.", "The transition across r²SCAN+U's least direct gap, at Γ, is forbidden or nearly so: its Kane energy 2|p|²/m is under 0.01 eV. The first transition at that point whose mean Kane energy is 1 eV or more lies 2.20 eV higher.", "Direct absorption that is under 1 per μm, but can still matter in a thick piece, begins at the least direct gap of 2.27 eV.", "Some polarisation reaches 1 per μm at 2.57 eV, and at 2.97 eV all of them do, a spread of 0.40 eV. By axis, it is first reached at 2.57 eV across c and 2.97 eV along c. In between, the strongest absorption falls back to 0.87 per μm, at 2.90 eV.", "Up to 9 eV, the mean ε₂, smoothed by 0.1 eV, has peaks of 0.68 at 3.8 eV, 5.1 at 5.8 eV and 6.1 at 7.0 eV.", "The mean index rises by 0.0803 from 656 to 486 nm, for an Abbe number of 12.5, which doesn't count, since the crystal absorbs at or near those wavelengths.", "Sunlight (AM1.5G) offers 10.7 mA/cm² above the band gap of 2.20 eV, of which a film 500 nm thick on a mirror, with no reflection at its front, absorbs 4.6 by direct transitions. With only the radiative loss of a perfect absorber with that gap, a film's efficiency would be 8.0%.", "The remaining notes are on the crystal's structure and ground state.", "The magnetic order is undecided, since the lowest states are too close to rank with confidence. The spins lie 7.7 Å or more apart and hardly couple, so they would be paramagnetic at all but the lowest temperatures.", "The gap depends on the order: in r²SCAN+U and on the same k-points, another state, with opposed spins and no net moment, has a gap that is 0.14 eV wider."]}, "run_times": {"this_property": ["HSE06 single point with band energies (18 atoms, 12 k-points, bands at 2 k-points, spin-polarised): 9.2 min on 16 vCPUs (Intel Xeon).", "HSE06 single point with band energies (18 atoms, 12 k-points, bands at 2 k-points, spin-polarised): 3.3 min on 32 vCPUs (Intel Xeon).", "PBEsol+U single point, 2 runs (18 atoms, 2×2×2 k-mesh, spin-polarised): 28 to 33 s each on 4 vCPUs (Intel Xeon).", "PBEsol+U search for the lowest filling of the orbitals (18 atoms, 2×2×2 k-mesh, spin-polarised, light settings): 1.9 min on 4 vCPUs (Intel Xeon).", "r²SCAN+U single point with independent-particle optics, 2 runs (18 atoms, 75 k-points, spin-polarised): 77 s (1 k-point for the optics, 56 empty bands) and 13 min (141 empty bands, k·p interpolation between the k-points) on 16 vCPUs (Intel Xeon).", "Together these used 8.1 vCPU-hours."]}}